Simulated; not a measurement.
{"formula": "Ba2PdH4", "space_group": "Pnma", "property": "Bader charges", "method": {"name": "r²SCAN, with Bader's analysis of the density", "program": "our DFT code", "known_error": "In our tests on over 100 crystals, our DFT code's and VASP's mean charges of an element differed by 0.01 e in the median, and by about 0.3 e at most, in perchlorates, where our DFT code's match a calculation with all the electrons."}, "notes": ["A Bader charge is not an oxidation state: in a salt it's usually smaller, and in an alloy it also counts how the atoms share the space.", "Our own script averages the atoms' charges, and gives any maximum of the density on a bond between two like atoms of a non-metal or metalloid to those atoms.", "The remaining notes are on the crystal's structure and ground state.", "The gap in r²SCAN is typically 20 to 30% too narrow, by our tests."], "values": {"mean_charges_e": {"Ba": 1.36, "Pd": -0.56, "H": -0.54}, "mean_basin_volumes_Å3": {"Ba": 27.3, "Pd": 23.6, "H": 10.0}}, "structure": {"cell": {"a": 8.052, "b": 5.775, "c": 10.183}, "sites": [["Ba", "4c", 0.0131, 0.25, 0.1668], ["Ba", "4c", 0.3539, 0.25, 0.9034], ["Pd", "4c", 0.259, 0.25, 0.5804], ["H", "4c", 0.1715, 0.25, 0.4196], ["H", "4c", 0.4764, 0.25, 0.6112], ["H", "8d", 0.1787, 0.5048, 0.6561]], "relaxed_in": "r²SCAN", "starting_structure": "a calculated one from the Materials Project"}, "ground_state": {"method": "r²SCAN", "program": "our DFT code", "energy_above_hull_meV_per_atom": 0, "magnetic_order": "none"}, "run_times": {"this_property": ["Our DFT code, r²SCAN single point with Bader charges (28 atoms, 90 k-points): 17 s on 16 vCPUs (AMD EPYC)."]}}